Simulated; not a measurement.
{"formula": "Mn3C2", "space_group": "R-3c", "property": "orbital make-up of the electronic states", "method": {"name": "r²SCAN, with Löwdin's projections of the states", "program": "our DFT code", "known_error": "In our tests on 61 crystals, our DFT code and VASP agreed within 0.05 eV on a centre and 1 point on a share nine times in ten, but another choice of orbitals often changes a share by 10 to 60% of itself, and typically moves a centre by 0.1 eV, or by 0.3 for an early metal's d and 0.7 for a metal's p."}, "notes": ["Our DFT code projects the states on free atoms' orbitals, made orthogonal by Löwdin's method, and our own script averages over energy, so counts and shares are approximate.", "A shell's centre is the mean energy of the middle 80% of its filled states, over all its element's atoms, and its marks are the means around their 10% and 90% points. Its count includes its share of the bonds, so a formally empty shell has one too.", "Energies are from the Fermi level, and states are counted down to −12 eV, or −17 for C 2p. A shell may have gaps between its marks, so its centre is a mean and needn't be a level. Weight in a distant band can pull a mark far out, and the centre too.", "Densities of states are of both spins, and are converged to about 5%, except beside narrow peaks and in dips. Those at the Fermi level are averaged over about 0.1 eV, so beside a steep edge they take in its tail.", "The rest of the states lies in shells that aren't named, such as most elements' outer s, or in no orbital, as between the atoms. Most metals' empty p shells aren't projected on, so their neighbours' counts and shares take in part of that weight.", "The remaining notes are on the crystal's structure and ground state.", "r²SCAN can give a metal moments that are too large, or that the real one lacks, and can choose the wrong order."], "structure": {"cell": {"a": 4.987, "c": 13.293}, "sites": [["Mn", "18e", 0.3176, 0, 0.25], ["C", "12c", 0, 0, 0.1543]], "relaxed_in": "r²SCAN", "starting_structure": "a calculated one from the Alexandria database"}, "values": {"filled_shells": {"Mn 3d": {"electrons_per_atom": 5.6, "centre_eV": -2.81, "lower_mark_eV": -5.8, "upper_mark_eV": -0.9}, "C 2p": {"electrons_per_atom": 3.4, "centre_eV": -5.25, "lower_mark_eV": -7.0, "upper_mark_eV": -3.0}}, "states_at_the_fermi_level_per_eV_per_atom": 0.24, "mean_states_per_eV_per_atom_in_ranges_from_the_fermi_level": {"−1.5 to 0 eV": 0.62, "−0.3 to 0 eV": 0.25, "0 to 0.3 eV": 0.3, "0 to 1.5 eV": 0.63}, "shares_at_the_fermi_level_percent": {"Mn 3d": 81, "C 2p": 12, "the rest": 7}, "states_at_the_fermi_level_per_eV_per_atom_of_its_element": {"Mn 3d": 0.33, "C 2p": 0.072}}, "ground_state": {"method": "r²SCAN", "program": "our DFT code", "energy_above_hull_meV_per_atom": 61, "magnetic_order": "ferromagnetic"}, "notes_on_the_results": {"notes": ["Within 1.5 eV of the Fermi level the density of states, per eV and atom and averaged over about 0.1 eV, is highest (1.58) at the lower end of that range. Within 1.5 eV of the Fermi level it is lowest (0.23) at −0.10 eV."]}, "run_times": {"this_property": ["Our DFT code, r²SCAN single point with density of states (10 atoms, 9×9×9 k-mesh, 16×16×16 k-mesh for the density of states, spin-polarised): 50 s on 16 vCPUs (AMD EPYC)."]}}